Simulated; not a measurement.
{"formula": "ScZr2Au3", "space_group": "Cmmm", "property": "a calculation that gave no result", "of": {"calculation": "magnetocrystalline anisotropy", "settings": {"functional": "r2SCAN", "self-consistent": false}}, "method": {"name": "magnetocrystalline anisotropy, for the crystal as relaxed in r²SCAN", "program": "dft"}, "notes": ["The remaining notes are on the crystal's structure and ground state.", "r²SCAN can give a metal moments that are too large, or that the real one lacks, and can choose the wrong order."], "caution": "The crystal's structure or ground state is in some doubt; see the notes after the results.", "structure": {"cell": {"a": 4.815, "b": 14.383, "c": 6.88}, "sites": [["Sc", "4i", 0, 0.3299, 0], ["Zr", "2a", 0, 0, 0], ["Zr", "2d", 0, 0, 0.5], ["Zr", "4j", 0, 0.3515, 0.5], ["Au", "4l", 0, 0.5, 0.2132], ["Au", "8n", 0, 0.1805, 0.2658]], "relaxed_in": "r²SCAN", "starting_structure": "a calculated one from the Alexandria database"}, "ground_state": {"method": "r²SCAN", "program": "dft", "energy_above_hull_meV_per_atom": 55, "magnetic_order": "ferromagnetic", "kind_of_order_is_decided_in_this_method": false}, "notes_on_the_results": {"notes": ["The anisotropy is not settled, since the spins' response to spin–orbit coupling could not be solved.", "The remaining notes are on the crystal's structure and ground state.", "The magnetic order is undecided, since the lowest states are too close to rank with confidence."]}, "run_times": {"this_calculation": ["r²SCAN single point with force-theorem magnetic anisotropy, stopped by an error (12 atoms, 162 k-points, spin-polarised): 58 s on 16 vCPUs (AMD EPYC)."]}}